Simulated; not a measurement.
{"formula": "Pd7AgP2", "space_group": "I4/mmm", "property": "orbital make-up of the electronic states", "method": {"name": "r²SCAN, with Löwdin's projections of the states", "program": "our DFT code", "known_error": "In our tests on 61 crystals, our DFT code and VASP agreed within 0.05 eV on a centre and 1 point on a share nine times in ten, but another choice of orbitals often changes a share by 10 to 60% of itself, and typically moves a centre by 0.1 eV, or by 0.3 for an early metal's d and 0.7 for a metal's p."}, "notes": ["Our DFT code projects the states on free atoms' orbitals, made orthogonal by Löwdin's method, and our own script averages over energy, so counts and shares are approximate.", "A shell's centre is the mean energy of the middle 80% of its filled states, over all its element's atoms, and its marks are the means around their 10% and 90% points. Its count includes its share of the bonds, so a formally empty shell has one too.", "Energies are from the Fermi level, and states are counted down to −12 eV, or −17 for P 3p. A shell may have gaps between its marks, so its centre is a mean and needn't be a level. Weight in a distant band can pull a mark far out, and the centre too.", "Densities of states are of both spins, and are converged to about 5%, except beside narrow peaks and in dips. Those at the Fermi level are averaged over about 0.1 eV, so beside a steep edge they take in its tail.", "The rest of the states lies in shells that aren't named, such as most elements' outer s, or in no orbital, as between the atoms. Most metals' empty p shells aren't projected on, so their neighbours' counts and shares take in part of that weight."], "structure": {"cell": {"a": 3.954, "c": 19.572}, "sites": [["Pd", "2a", 0, 0, 0], ["Pd", "4d", 0, 0.5, 0.25], ["Pd", "8g", 0, 0.5, 0.1059], ["Ag", "2b", 0, 0, 0.5], ["P", "4e", 0, 0, 0.1712]], "relaxed_in": "r²SCAN", "starting_structure": "a calculated one from the Alexandria database"}, "values": {"filled_shells": {"Pd 4d": {"electrons_per_atom": 9.2, "centre_eV": -3.23, "lower_mark_eV": -5.6, "upper_mark_eV": -1.3}, "Ag 4d": {"electrons_per_atom": 9.8, "centre_eV": -4.17, "lower_mark_eV": -5.1, "upper_mark_eV": -1.9}, "P 3p": {"electrons_per_atom": 3.4, "centre_eV": -5.59, "lower_mark_eV": -7.1, "upper_mark_eV": -1.2}}, "states_at_the_fermi_level_per_eV_per_atom": 0.46, "mean_states_per_eV_per_atom_in_ranges_from_the_fermi_level": {"−1.5 to 0 eV": 0.69, "−0.3 to 0 eV": 0.36, "0 to 0.3 eV": 0.5, "0 to 1.5 eV": 0.39}, "shares_at_the_fermi_level_percent": {"Pd 4d": 52, "P 3p": 25, "Ag 4d": 3, "the rest": 21}, "states_at_the_fermi_level_per_eV_per_atom_of_its_element": {"Pd 4d": 0.34, "Ag 4d": 0.12, "P 3p": 0.57}}, "ground_state": {"method": "r²SCAN", "program": "our DFT code", "energy_above_hull_meV_per_atom": 53, "magnetic_order": "none"}, "notes_on_the_results": {"notes": ["Within 1.5 eV of the Fermi level the density of states, per eV and atom and averaged over about 0.1 eV, is highest (1.45) at the lower end of that range. Within 1.5 eV of the Fermi level it is lowest (0.26) at the upper end of that range."]}, "run_times": {"this_property": ["Our DFT code, r²SCAN single point with density of states (10 atoms, 9×9×9 k-mesh, 17×17×17 k-mesh for the density of states): 17 s on 16 vCPUs (AMD EPYC)."]}}